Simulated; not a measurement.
{"material": "V₂Ga₅ on AlN(000-1)", "family": "contacts to nitride semiconductors", "design": {"semiconductor": "AlN", "face": "(000-1)", "contact": "V2Ga5"}, "name": "V₂Ga₅ on AlN(000-1)", "semiconductor": "AlN", "semiconductor_face": "(000-1)", "contact": "V2Ga5", "contact_structure": "relaxed from COD 9008112", "contact_space_group": "P4/mbm", "spin": "none, so any magnetic order is left out", "terminating_element": null, "segregated_element": null, "method": "Periodic cells of alternating semiconductor and contact, each with two interfaces and its own orientation of the contact, which takes the strain. The learned potential PET-MAD chose each cell's endings and arrangement. Our DFT code then relaxed all but the semiconductor's middle in r²SCAN (PAW, 480 eV). A barrier joins r²SCAN's Fermi level to the bulk's HSE06 band edges through the electrostatic potential in that middle, with spin–orbit coupling in the valence edge. It is the named face's, and the interface energy is the mean of that face's and the opposite one's. The interface energy is against the bulk semiconductor and the strained contact, whose strain energy is the learned potential's, at the chemical potentials given, which are in the middle of any range that is left free, and against the pure element for any added atoms. That with no reservoir has each cell at the potentials that favour it least, of those that the two crystals allow. A relaxation has settled once its forces are under 0.12 eV/Å and the next step promises under 0.03 eV, or once they are under 0.35 eV/Å and two steps have gained under 0.03 eV.", "check_against_measurements": {"summary": "This method failed its comparison with measurements on such contacts. Against published electron barriers of 13 contacts on GaN and AlN, it was 1.16 eV off (root mean square), though studies of n-type and p-type layers differ by more than that among themselves. Within one study, the difference between two contacts was 1.00 eV off, which is worse than the 0.42 eV of predicting none. AlGaN₂, BN, most compounds and interface energies are unchecked. That comparison came before the search was made to favour stoichiometric faces, and a rerun of most of its cases was still worse than predicting none. The calculated gaps of GaN and AlN are 3.15 and 5.61 eV, against a measured 3.43 (Liu et al., MRS Proceedings) and 6.02 (Physical Review B 82, 075208, 2010). So these values are this method's, and aren't known to be a real contact's.", "properties": {}}, "notes": ["on this polar face the barrier is rough, as the potential's slope in the semiconductor's middle is followed in a straight line to the face", "every interface is clean and at 0 K; the search lets the outer 3 to 4 Å of each crystal mix, which for a reactive metal can take up most or all of the contact, as that may be only 11 Å thick", "the search is short and can miss the lowest arrangement, and the barriers have no image lowering or band bending", "the k-mesh is shifted to leave out the zone's centre, so states at a band's very edge aren't sampled; a negative barrier means that the Fermi level lies in the band, and its size is rough", "VASP supplied the band edges' small steps from the k-mesh to the true extrema, and the spin–orbit shift", "in choosing the cells, any more or less N than a stoichiometric face has was priced at whichever end of the semiconductor's range of chemical potentials favours it least", "the search could add or remove outer atoms, so the element that meets the contact needn't be the one that usually ends this face"], "electron_barrier_eV": 2.27, "hole_barrier_eV": 3.33, "hse06_band_gap_eV": 5.61, "interface_energy_J_per_m2": 1.93, "interface_energy_with_no_reservoir_J_per_m2": 2.01, "values_are": "means over the cells", "cells_without_a_result": 0, "barrier_standard_error_eV": 0.4, "barrier_standard_error_is": "from these cells' scatter", "chemical_potentials_against_the_elements_eV": {"Al": -1.63, "N": -1.63, "V": -0.47, "Ga": -0.19}, "cells": [{"contact_face": "(110)", "contact_strains_percent": [1.3, -1.4], "area_angstrom2": 66.8, "formula": "Al72Ga60N72V24", "electron_barrier_eV": 1.87, "hole_barrier_eV": 3.74, "interface_energy_J_per_m2": 1.98, "rough_electron_barrier_at_the_opposite_face_eV": 2.91, "k_mesh": [6, 2, 1], "largest_force_eV_per_angstrom": 0.075, "relaxation_settled": true, "thickest_mixed_layer_angstrom": 0.0, "contact_atoms": 84, "contact_atoms_over_3.6_angstrom_from_the_semiconductors": 64, "structure_from_the_learned_potential": {"lattice_angstrom": [[4.659, 2.69, 0.0], [-6.212, 10.759, 0.0], [0.221, -2.584, 41.754]], "species": ["Ga", "Ga", "V", "V", "V", "V", "Ga", "Ga", "Ga", "Ga", "Ga", "Ga", "Ga", "Ga", "V", "Ga", "Ga", "V", "Al", "Al", "Al", "Al", "Al", "Al", "Al", "Al", "N", "N", "N", "N", "N", "N", "N", "N", "Al", "Al", "Al", "Al", "Al", "Al", "Al", "Al", "N", "N", "N", "N", "N", "N", "N", "N", "Al", "Al", "Al", "Al", "Al", "Al", "Al", "Al", "N", "N", "N", "N", "N", "N", "N", "N", "Al", "Al", "Al", "Al", "Al", "Al", "Al", "Al", "N", "N", "N", "N", "N", "N", "N", "N", "Al", "Al", "Al", "Al", "Al", "Al", "Al", "Al", "N", "N", "N", "N", "N", "N", "N", "N", "Al", "Al", "Al", "Al", "Al", "Al", "Al", "Al", "N", "N", "N", "N", "N", "N", "N", "N", "Al", "Al", "Al", "Al", "Al", "Al", "Al", "Al", "N", "N", "N", "N", "N", "N", "N", "N", "Al", "Al", "Al", "Al", "Al", "Al", "Al", "Al", "N", "N", "N", "N", "N", "N", "N", "N", "Al", "Al", "Al", "Al", "Al", "Al", "Al", "Al", "N", "N", "N", "N", "N", "N", "N", "N", "V", "V", "Ga", "Ga", "Ga", "Ga", "Ga", "Ga", "Ga", "Ga", "V", "V", "V", "V", "Ga", "Ga", "Ga", "Ga", "Ga", "Ga", "Ga", "Ga", "Ga", "Ga", "Ga", "Ga", "V", "V", "V", "V", "Ga", "Ga", "Ga", "Ga", "Ga", "Ga", "Ga", "Ga", "V", "V", "Ga", "Ga", "Ga", "Ga", "V", "V", "Ga", "Ga", "Ga", "Ga", "Ga", "Ga", "Ga", "Ga", "V", "V", "V", "V", "Ga", "Ga", "Ga", "Ga", "Ga", "Ga", "Ga", "Ga"], "cartesian_positions_angstrom": [[-3.681, 6.843, -14.821], [-0.581, 1.466, -14.824], [-1.305, 10.809, -14.937], [0.939, 6.915, -14.935], [-3.634, 9.456, -14.929], [-1.396, 5.575, -14.928], [-1.344, 8.192, -14.772], [1.785, 2.83, -14.807], [-1.67, 3.343, -13.287], [-5.705, 10.335, -13.301], [-3.329, 11.636, -13.217], [0.645, 4.749, -13.214], [-4.398, 8.16, -12.708], [-2.907, 5.567, -12.705], [0.599, 2.138, -12.688], [-2.052, 9.502, -12.597], [-0.569, 6.922, -12.594], [2.951, 3.494, -12.472], [-6.17, 10.75, -10.354], [-1.539, 2.727, -10.354], [-0.013, 5.439, -10.256], [-3.06, 10.716, -10.259], [1.52, 2.67, -10.252], [-1.537, 8.077, -10.203], [-3.107, 5.407, -10.177], [-4.635, 8.053, -10.18], [3.108, 3.586, -9.812], [1.572, 6.275, -9.689], [-1.544, 11.672, -9.69], [-4.636, 11.617, -9.7], [-0.021, 3.624, -9.699], [-0.004, 8.963, -9.594], [-1.558, 6.29, -9.586], [-3.096, 8.953, -9.587], [3.111, 3.589, -7.802], [1.559, 6.27, -7.754], [-1.556, 11.664, -7.755], [-0.008, 3.596, -7.77], [-4.654, 11.643, -7.771], [-1.552, 6.279, -7.695], [-3.102, 8.965, -7.696], [-0.005, 8.963, -7.694], [1.558, 2.692, -7.234], [3.111, 5.367, -7.205], [4.651, 2.7, -7.206], [0.011, 5.375, -7.172], [-3.104, 10.769, -7.173], [1.554, 8.055, -7.158], [-0.011, 10.766, -7.158], [-1.554, 8.068, -7.131], [-4.664, 8.075, -5.25], [-3.107, 10.768, -5.261], [1.556, 8.061, -5.25], [-1.553, 8.069, -5.236], [3.11, 5.372, -5.277], [0.008, 5.373, -5.26], [-0.004, 0.006, -5.278], [1.556, 2.69, -5.291], [-1.556, 11.664, -4.686], [1.547, 0.901, -4.698], [0.004, 8.968, -4.68], [-3.109, 8.972, -4.683], [1.559, 6.268, -4.686], [-1.548, 6.27, -4.683], [3.102, 3.584, -4.697], [0.002, 3.578, -4.698], [-1.553, 11.656, -2.781], [1.553, 0.897, -2.781], [0.0, 8.966, -2.781], [-3.106, 8.966, -2.781], [1.553, 6.276, -2.781], [-1.553, 6.276, -2.781], [3.106, 3.586, -2.781], [0.0, 3.586, -2.781], [-4.659, 8.069, -2.193], [-3.106, 10.759, -2.193], [1.553, 8.069, -2.193], [-1.553, 8.069, -2.193], [3.106, 5.38, -2.193], [0.0, 5.38, -2.193], [0.0, 0.0, -2.193], [1.553, 2.69, -2.193], [-4.659, 8.069, -0.294], [-3.106, 10.759, -0.294], [1.553, 8.069, -0.294], [-1.553, 8.069, -0.294], [3.106, 5.38, -0.294], [0.0, 5.38, -0.294], [0.0, 0.0, -0.294], [1.553, 2.69, -0.294], [-1.553, 11.656, 0.294], [1.553, 0.897, 0.294], [0.0, 8.966, 0.294], [-3.106, 8.966, 0.294], [1.553, 6.276, 0.294], [-1.553, 6.276, 0.294], [3.106, 3.586, 0.294], [0.0, 3.586, 0.294], [-1.553, 11.656, 2.193], [1.553, 0.897, 2.193], [0.0, 8.966, 2.193], [-3.106, 8.966, 2.193], [1.553, 6.276, 2.193], [-1.553, 6.276, 2.193], [3.106, 3.586, 2.193], [0.0, 3.586, 2.193], [-4.659, 8.069, 2.781], [-3.106, 10.759, 2.781], [1.553, 8.069, 2.781], [-1.553, 8.069, 2.781], [3.106, 5.38, 2.781], [0.0, 5.38, 2.781], [0.0, 0.0, 2.781], [1.553, 2.69, 2.781], [-4.66, 8.07, 4.67], [-3.105, 10.759, 4.676], [1.552, 8.072, 4.669], [-1.553, 8.073, 4.674], [3.11, 5.377, 4.674], [0.002, 5.376, 4.669], [0.001, -0.0, 4.676], [1.554, 2.688, 4.67], [-1.551, 11.655, 5.288], [1.554, 0.898, 5.288], [0.0, 8.972, 5.288], [-3.112, 8.964, 5.286], [1.554, 6.277, 5.268], [-1.552, 6.276, 5.268], [3.102, 3.581, 5.286], [0.005, 3.584, 5.287], [1.556, 6.277, 7.144], [-1.551, 6.279, 7.144], [-3.118, 8.959, 7.171], [3.093, 3.579, 7.17], [1.556, 0.901, 7.174], [-1.547, 11.657, 7.174], [-0.0, 8.977, 7.175], [0.009, 3.581, 7.175], [3.104, 5.378, 7.762], [-1.555, 8.069, 7.764], [0.001, 5.389, 7.769], [-3.097, 5.376, 7.769], [-3.098, 10.755, 7.779], [0.001, 0.009, 7.78], [1.551, 2.675, 7.836], [-0.013, 10.764, 7.837], [-3.089, 10.706, 9.637], [3.115, 5.365, 9.626], [4.621, 2.731, 9.638], [-1.56, 8.083, 9.628], [-3.084, 5.368, 9.633], [0.002, 5.402, 9.633], [-0.018, 10.775, 9.747], [1.559, 2.665, 9.746], [-0.024, 3.616, 10.238], [0.017, 8.928, 10.241], [1.567, 6.261, 10.259], [-1.558, 6.294, 10.26], [3.089, 3.616, 10.295], [-3.088, 8.937, 10.296], [-1.612, 11.736, 10.372], [-4.618, 11.563, 10.374], [-5.337, 10.32, 12.089], [-3.039, 11.724, 12.091], [-0.263, 3.973, 12.127], [0.209, 8.539, 12.131], [1.771, 5.812, 12.143], [-1.838, 6.694, 12.145], [3.217, 3.54, 12.469], [-3.088, 9.074, 12.478], [0.962, 2.004, 13.095], [-0.883, 10.579, 13.098], [1.198, 4.387, 14.194], [-1.269, 2.963, 14.199], [-3.36, 6.898, 14.201], [-1.165, 8.165, 14.205], [-1.945, 12.484, 14.318], [-4.134, 10.898, 14.319], [-1.118, 5.552, 14.298], [1.151, 7.001, 14.301], [-3.12, 9.05, 15.769], [-0.803, 10.419, 15.736], [0.864, 2.153, 15.742], [3.179, 3.52, 15.777], [-0.394, 4.332, 16.504], [1.903, 5.731, 16.49], [-1.843, 6.836, 16.492], [0.456, 8.237, 16.508], [-5.39, 10.322, 16.562], [-3.063, 11.669, 16.563], [-2.301, 4.937, 18.303], [0.029, 6.28, 18.303], [1.274, 1.467, 18.357], [3.593, 2.831, 18.35], [-3.503, 9.746, 18.351], [-1.185, 11.109, 18.357], [-0.031, 3.702, 19.128], [2.299, 5.046, 19.115], [-2.232, 7.517, 19.118], [0.097, 8.862, 19.129], [-0.301, 1.483, 20.582], [2.025, 2.826, 20.583], [-4.235, 10.986, 20.595], [-1.909, 12.336, 20.593], [-1.13, 5.615, 20.571], [1.201, 6.957, 20.57], [-4.291, 8.387, 20.584], [-1.959, 9.733, 20.584], [-0.026, 3.707, 22.027], [2.304, 5.052, 22.022], [-2.228, 7.517, 22.036], [0.103, 8.86, 22.033], [-3.515, 9.755, 22.825], [-1.186, 11.102, 22.824], [1.266, 1.472, 22.827], [3.598, 2.815, 22.826], [-2.291, 4.934, 22.834], [0.036, 6.277, 22.833], [-5.396, 10.315, 24.639], [-3.075, 11.656, 24.646], [-1.828, 6.833, 24.66], [0.502, 8.178, 24.656], [-0.417, 4.388, 24.661], [1.913, 5.732, 24.657], [-3.146, 9.101, 25.473], [-0.812, 10.445, 25.451], [0.889, 2.11, 25.471], [3.219, 3.46, 25.451]]}, "structure_relaxed_in_r2scan": {"lattice_angstrom": [[4.659, 2.69, 0.0], [-6.212, 10.759, 0.0], [0.24, -2.564, 41.791]], "species": ["Ga", "Ga", "V", "V", "V", "V", "Ga", "Ga", "Ga", "Ga", "Ga", "Ga", "Ga", "Ga", "V", "Ga", "Ga", "V", "Al", "Al", "Al", "Al", "Al", "Al", "Al", "Al", "N", "N", "N", "N", "N", "N", "N", "N", "Al", "Al", "Al", "Al", "Al", "Al", "Al", "Al", "N", "N", "N", "N", "N", "N", "N", "N", "Al", "Al", "Al", "Al", "Al", "Al", "Al", "Al", "N", "N", "N", "N", "N", "N", "N", "N", "Al", "Al", "Al", "Al", "Al", "Al", "Al", "Al", "N", "N", "N", "N", "N", "N", "N", "N", "Al", "Al", "Al", "Al", "Al", "Al", "Al", "Al", "N", "N", "N", "N", "N", "N", "N", "N", "Al", "Al", "Al", "Al", "Al", "Al", "Al", "Al", "N", "N", "N", "N", "N", "N", "N", "N", "Al", "Al", "Al", "Al", "Al", "Al", "Al", "Al", "N", "N", "N", "N", "N", "N", "N", "N", "Al", "Al", "Al", "Al", "Al", "Al", "Al", "Al", "N", "N", "N", "N", "N", "N", "N", "N", "Al", "Al", "Al", "Al", "Al", "Al", "Al", "Al", "N", "N", "N", "N", "N", "N", "N", "N", "V", "V", "Ga", "Ga", "Ga", "Ga", "Ga", "Ga", "Ga", "Ga", "V", "V", "V", "V", "Ga", "Ga", "Ga", "Ga", "Ga", "Ga", "Ga", "Ga", "Ga", "Ga", "Ga", "Ga", "V", "V", "V", "V", "Ga", "Ga", "Ga", "Ga", "Ga", "Ga", "Ga", "Ga", "V", "V", "Ga", "Ga", "Ga", "Ga", "V", "V", "Ga", "Ga", "Ga", "Ga", "Ga", "Ga", "Ga", "Ga", "V", "V", "V", "V", "Ga", "Ga", "Ga", "Ga", "Ga", "Ga", "Ga", "Ga"], "cartesian_positions_angstrom": [[-3.711, 6.826, -14.821], [-0.627, 1.438, -14.894], [-1.364, 10.794, -14.977], [0.895, 6.877, -14.977], [-3.658, 9.461, -14.976], [-1.403, 5.558, -14.977], [-1.377, 8.176, -14.764], [1.736, 2.797, -14.884], [-1.702, 3.324, -13.35], [-5.742, 10.32, -13.349], [-3.38, 11.631, -13.25], [0.614, 4.713, -13.249], [-4.443, 8.134, -12.754], [-2.945, 5.54, -12.753], [0.567, 2.125, -12.737], [-2.131, 9.514, -12.607], [-0.594, 6.854, -12.607], [2.876, 3.458, -12.68], [-6.206, 10.812, -10.338], [-1.504, 2.669, -10.339], [-0.003, 5.432, -10.289], [-3.061, 10.73, -10.289], [1.526, 2.674, -10.308], [-1.537, 8.078, -10.25], [-3.096, 5.389, -10.235], [-4.645, 8.074, -10.235], [3.092, 3.579, -9.682], [1.589, 6.263, -9.701], [-1.546, 11.694, -9.7], [-4.628, 11.623, -9.681], [-0.013, 3.629, -9.681], [0.005, 8.969, -9.637], [-1.557, 6.292, -9.614], [-3.094, 8.954, -9.614], [3.1, 3.583, -7.777], [1.565, 6.267, -7.784], [-1.555, 11.671, -7.784], [-0.006, 3.594, -7.781], [-4.655, 11.647, -7.781], [-1.551, 6.28, -7.734], [-3.102, 8.966, -7.734], [0.0, 8.966, -7.743], [1.547, 2.686, -7.188], [3.11, 5.375, -7.177], [4.657, 2.696, -7.177], [0.01, 5.382, -7.169], [-3.099, 10.767, -7.169], [1.553, 8.058, -7.165], [-0.009, 10.765, -7.165], [-1.55, 8.071, -7.144], [-4.663, 8.073, -5.269], [-3.105, 10.766, -5.273], [1.554, 8.063, -5.269], [-1.552, 8.07, -5.258], [3.107, 5.378, -5.278], [0.006, 5.377, -5.273], [-0.001, 0.002, -5.278], [1.551, 2.688, -5.284], [-1.554, 11.66, -4.675], [1.551, 0.898, -4.68], [0.004, 8.968, -4.674], [-3.108, 8.97, -4.677], [1.556, 6.273, -4.675], [-1.55, 6.273, -4.677], [3.103, 3.585, -4.682], [0.0, 3.584, -4.68], [-1.553, 11.656, -2.781], [1.553, 0.897, -2.781], [0.0, 8.966, -2.781], [-3.106, 8.966, -2.781], [1.553, 6.276, -2.781], [-1.553, 6.276, -2.781], [3.106, 3.586, -2.781], [0.0, 3.586, -2.781], [-4.659, 8.069, -2.193], [-3.106, 10.759, -2.193], [1.553, 8.069, -2.193], [-1.553, 8.069, -2.193], [3.106, 5.38, -2.193], [0.0, 5.38, -2.193], [0.0, 0.0, -2.193], [1.553, 2.69, -2.193], [-4.659, 8.069, -0.294], [-3.106, 10.759, -0.294], [1.553, 8.069, -0.294], [-1.553, 8.069, -0.294], [3.106, 5.38, -0.294], [0.0, 5.38, -0.294], [0.0, 0.0, -0.294], [1.553, 2.69, -0.294], [-1.553, 11.656, 0.294], [1.553, 0.897, 0.294], [0.0, 8.966, 0.294], [-3.106, 8.966, 0.294], [1.553, 6.276, 0.294], [-1.553, 6.276, 0.294], [3.106, 3.586, 0.294], [0.0, 3.586, 0.294], [-1.553, 11.656, 2.193], [1.553, 0.897, 2.193], [0.0, 8.966, 2.193], [-3.106, 8.966, 2.193], [1.553, 6.276, 2.193], [-1.553, 6.276, 2.193], [3.106, 3.586, 2.193], [0.0, 3.586, 2.193], [-4.659, 8.069, 2.781], [-3.106, 10.759, 2.781], [1.553, 8.069, 2.781], [-1.553, 8.069, 2.781], [3.106, 5.38, 2.781], [0.0, 5.38, 2.781], [0.0, 0.0, 2.781], [1.553, 2.69, 2.781], [-4.658, 8.07, 4.675], [-3.105, 10.758, 4.681], [1.552, 8.073, 4.674], [-1.552, 8.073, 4.681], [3.109, 5.378, 4.681], [0.002, 5.376, 4.674], [-0.0, 0.0, 4.681], [1.554, 2.689, 4.675], [-1.55, 11.656, 5.275], [1.554, 0.898, 5.274], [0.002, 8.972, 5.279], [-3.11, 8.964, 5.279], [1.554, 6.278, 5.261], [-1.55, 6.275, 5.261], [3.103, 3.583, 5.279], [0.006, 3.584, 5.279], [1.557, 6.279, 7.149], [-1.548, 6.277, 7.149], [-3.117, 8.956, 7.179], [3.093, 3.581, 7.18], [1.56, 0.902, 7.17], [-1.544, 11.658, 7.17], [0.001, 8.978, 7.181], [0.012, 3.58, 7.181], [3.104, 5.382, 7.74], [-1.551, 8.066, 7.741], [0.004, 5.389, 7.75], [-3.095, 5.377, 7.75], [-3.094, 10.758, 7.753], [0.005, 0.009, 7.753], [1.552, 2.672, 7.812], [-0.015, 10.766, 7.812], [-3.082, 10.706, 9.629], [3.112, 5.367, 9.629], [4.626, 2.736, 9.63], [-1.56, 8.08, 9.63], [-3.085, 5.374, 9.638], [0.007, 5.399, 9.638], [-0.017, 10.78, 9.756], [1.564, 2.662, 9.756], [-0.017, 3.609, 10.203], [0.012, 8.938, 10.204], [1.568, 6.267, 10.235], [-1.552, 6.292, 10.234], [3.095, 3.616, 10.244], [-3.084, 8.941, 10.246], [-1.605, 11.742, 10.345], [-4.609, 11.565, 10.345], [-5.358, 10.308, 12.064], [-3.06, 11.718, 12.065], [-0.243, 3.964, 12.118], [0.209, 8.56, 12.118], [1.774, 5.84, 12.15], [-1.817, 6.679, 12.149], [3.204, 3.539, 12.475], [-3.094, 9.068, 12.479], [0.961, 1.982, 13.104], [-0.904, 10.592, 13.106], [1.182, 4.38, 14.193], [-1.268, 2.963, 14.187], [-3.376, 6.893, 14.193], [-1.168, 8.171, 14.187], [-1.99, 12.48, 14.326], [-4.159, 10.858, 14.325], [-1.128, 5.548, 14.318], [1.14, 6.998, 14.32], [-3.122, 9.026, 15.839], [-0.822, 10.424, 15.774], [0.857, 2.136, 15.772], [3.155, 3.534, 15.841], [-0.395, 4.299, 16.528], [1.888, 5.725, 16.514], [-1.857, 6.831, 16.514], [0.424, 8.259, 16.529], [-5.415, 10.319, 16.574], [-3.083, 11.659, 16.574], [-2.311, 4.934, 18.314], [0.018, 6.28, 18.314], [1.244, 1.473, 18.366], [3.557, 2.844, 18.359], [-3.516, 9.716, 18.359], [-1.201, 11.087, 18.365], [-0.038, 3.689, 19.11], [2.295, 5.026, 19.093], [-2.258, 7.532, 19.095], [0.076, 8.87, 19.11], [-0.316, 1.501, 20.632], [1.998, 2.837, 20.631], [-4.246, 10.98, 20.582], [-1.924, 12.338, 20.581], [-1.15, 5.614, 20.567], [1.189, 6.944, 20.567], [-4.303, 8.368, 20.632], [-1.955, 9.723, 20.633], [-0.051, 3.714, 22.043], [2.281, 5.053, 22.045], [-2.24, 7.506, 22.044], [0.092, 8.845, 22.045], [-3.538, 9.748, 22.826], [-1.211, 11.103, 22.824], [1.249, 1.458, 22.824], [3.578, 2.807, 22.826], [-2.309, 4.935, 22.845], [0.022, 6.28, 22.846], [-5.412, 10.316, 24.624], [-3.092, 11.656, 24.619], [-1.844, 6.823, 24.662], [0.488, 8.164, 24.675], [-0.444, 4.398, 24.666], [1.889, 5.737, 24.671], [-3.159, 9.095, 25.437], [-0.826, 10.445, 25.438], [0.871, 2.115, 25.442], [3.203, 3.466, 25.434]]}}, {"contact_face": "(100)", "contact_strains_percent": [4.6, 1.3], "area_angstrom2": 50.1, "formula": "Al54Ga35N54V12", "electron_barrier_eV": 2.67, "hole_barrier_eV": 2.93, "interface_energy_J_per_m2": 1.89, "rough_electron_barrier_at_the_opposite_face_eV": 2.59, "k_mesh": [6, 4, 1], "largest_force_eV_per_angstrom": 0.06, "relaxation_settled": true, "thickest_mixed_layer_angstrom": 0.0, "contact_atoms": 47, "contact_atoms_over_3.6_angstrom_from_the_semiconductors": 36, "structure_from_the_learned_potential": {"lattice_angstrom": [[4.659, 2.69, 0.0], [-4.659, 8.069, 0.0], [-3.322, 3.547, 38.199]], "species": ["Ga", "Ga", "Ga", "Ga", "V", "V", "Ga", "Ga", "Ga", "Ga", "Ga", "Ga", "Al", "Al", "Al", "Al", "Al", "Al", "N", "N", "N", "N", "N", "N", "Al", "Al", "Al", "Al", "Al", "Al", "N", "N", "N", "N", "N", "N", "Al", "Al", "Al", "Al", "Al", "Al", "N", "N", "N", "N", "N", "N", "Al", "Al", "Al", "Al", "Al", "Al", "N", "N", "N", "N", "N", "N", "Al", "Al", "Al", "Al", "Al", "Al", "N", "N", "N", "N", "N", "N", "Al", "Al", "Al", "Al", "Al", "Al", "N", "N", "N", "N", "N", "N", "Al", "Al", "Al", "Al", "Al", "Al", "N", "N", "N", "N", "N", "N", "Al", "Al", "Al", "Al", "Al", "Al", "N", "N", "N", "N", "N", "N", "Al", "Al", "Al", "Al", "Al", "Al", "N", "N", "N", "N", "N", "N", "Ga", "Ga", "Ga", "Ga", "Ga", "Ga", "V", "V", "Ga", "Ga", "V", "V", "Ga", "Ga", "Ga", "Ga", "Ga", "Ga", "Ga", "V", "V", "Ga", "Ga", "Ga", "Ga", "V", "V", "Ga", "Ga", "Ga", "Ga", "Ga", "Ga", "V", "V"], "cartesian_positions_angstrom": [[-1.497, 8.35, -15.296], [-3.806, 6.978, -15.281], [0.866, 4.256, -14.826], [-1.448, 2.892, -14.78], [-1.506, 5.703, -14.704], [0.811, 7.053, -14.693], [-0.146, 0.563, -13.198], [1.903, 2.402, -13.123], [-1.047, 7.612, -12.774], [-3.345, 6.229, -12.71], [0.253, 5.386, -12.662], [-2.062, 4.022, -12.536], [-4.642, 8.067, -10.361], [1.563, 2.682, -10.352], [-1.527, 8.04, -10.241], [-1.578, 2.756, -10.232], [-3.102, 5.389, -10.186], [0.014, 5.369, -10.152], [3.111, 3.607, -9.762], [-3.098, 8.956, -9.738], [0.026, 3.551, -9.662], [-0.016, 8.996, -9.653], [-1.546, 6.264, -9.6], [1.535, 6.295, -9.566], [3.109, 3.587, -7.797], [1.552, 0.897, -7.791], [0.011, 3.568, -7.741], [-0.008, 8.981, -7.74], [-1.556, 6.275, -7.702], [1.549, 6.28, -7.683], [1.572, 2.682, -7.202], [-0.0, 0.018, -7.201], [3.113, 5.366, -7.18], [-1.561, 8.079, -7.181], [-0.004, 5.36, -7.158], [1.539, 8.081, -7.152], [1.548, 8.074, -5.248], [-1.556, 8.076, -5.265], [3.112, 5.371, -5.264], [-0.002, 5.372, -5.251], [0.0, 0.008, -5.276], [1.562, 2.686, -5.276], [-0.005, 8.974, -4.689], [1.551, 0.897, -4.69], [1.556, 6.273, -4.69], [-1.553, 6.279, -4.686], [3.106, 3.583, -4.689], [0.005, 3.578, -4.69], [0.0, 8.966, -2.781], [1.553, 0.897, -2.781], [1.553, 6.276, -2.781], [-1.553, 6.276, -2.781], [3.106, 3.586, -2.781], [0.0, 3.586, -2.781], [1.553, 8.069, -2.193], [-1.553, 8.069, -2.193], [3.106, 5.38, -2.193], [0.0, 5.38, -2.193], [0.0, 0.0, -2.193], [1.553, 2.69, -2.193], [1.553, 8.069, -0.294], [-1.553, 8.069, -0.294], [3.106, 5.38, -0.294], [0.0, 5.38, -0.294], [0.0, 0.0, -0.294], [1.553, 2.69, -0.294], [0.0, 8.966, 0.294], [1.553, 0.897, 0.294], [1.553, 6.276, 0.294], [-1.553, 6.276, 0.294], [3.106, 3.586, 0.294], [0.0, 3.586, 0.294], [0.0, 8.966, 2.193], [1.553, 0.897, 2.193], [1.553, 6.276, 2.193], [-1.553, 6.276, 2.193], [3.106, 3.586, 2.193], [0.0, 3.586, 2.193], [1.553, 8.069, 2.781], [-1.553, 8.069, 2.781], [3.106, 5.38, 2.781], [0.0, 5.38, 2.781], [0.0, 0.0, 2.781], [1.553, 2.69, 2.781], [1.553, 8.072, 4.676], [-1.557, 8.074, 4.671], [3.113, 5.374, 4.676], [0.002, 5.375, 4.681], [-0.0, 0.002, 4.672], [1.554, 2.689, 4.679], [-0.008, 8.973, 5.278], [1.547, 0.894, 5.29], [1.562, 6.275, 5.259], [-1.554, 6.287, 5.268], [3.11, 3.578, 5.289], [0.004, 3.577, 5.285], [1.564, 6.26, 7.14], [-1.552, 6.295, 7.153], [-0.014, 8.982, 7.161], [1.548, 0.907, 7.182], [0.004, 3.568, 7.187], [3.11, 3.577, 7.183], [-0.002, 5.384, 7.707], [1.54, 8.071, 7.716], [3.102, 5.356, 7.783], [1.574, 2.681, 7.809], [-1.562, 8.094, 7.804], [-4.648, 8.071, 7.842], [1.543, 8.06, 9.558], [0.006, 5.311, 9.571], [-1.583, 8.115, 9.688], [-1.49, 2.684, 9.691], [1.525, 2.74, 9.715], [0.012, 0.016, 9.737], [-1.562, 6.276, 10.102], [1.55, 6.261, 10.144], [-0.004, 3.604, 10.21], [0.012, 8.95, 10.308], [3.118, 3.57, 10.382], [1.536, 0.938, 10.409], [-1.498, 6.09, 11.958], [1.421, 6.361, 12.01], [0.202, 8.607, 12.212], [1.238, 1.383, 12.329], [3.214, 3.338, 12.332], [-0.187, 3.872, 13.785], [-0.175, 6.613, 13.922], [-2.578, 5.226, 13.927], [2.179, 5.173, 14.022], [-2.462, 7.818, 14.411], [-0.134, 1.196, 14.574], [2.098, 2.489, 14.573], [-0.143, 9.176, 14.684], [-1.125, 5.49, 16.055], [1.205, 6.831, 16.086], [0.211, 3.187, 16.387], [2.558, 4.498, 16.441], [-3.12, 8.964, 16.879], [-0.801, 10.328, 16.93], [-1.76, 3.894, 18.133], [0.566, 5.238, 18.134], [-1.815, 6.705, 18.291], [0.52, 8.04, 18.339], [0.524, 2.643, 18.97], [2.844, 4.005, 19.03], [-4.096, 7.954, 19.183], [-1.776, 9.295, 19.184], [-0.797, 4.929, 20.403], [1.531, 6.274, 20.408], [-2.124, 7.23, 20.861], [0.203, 8.58, 20.871], [1.205, 1.48, 21.31], [3.542, 2.807, 21.32], [-2.503, 5.154, 22.548], [-0.166, 6.514, 22.553]]}, "structure_relaxed_in_r2scan": {"lattice_angstrom": [[4.659, 2.69, 0.0], [-4.659, 8.069, 0.0], [-3.344, 3.613, 38.08]], "species": ["Ga", "Ga", "Ga", "Ga", "V", "V", "Ga", "Ga", "Ga", "Ga", "Ga", "Ga", "Al", "Al", "Al", "Al", "Al", "Al", "N", "N", "N", "N", "N", "N", "Al", "Al", "Al", "Al", "Al", "Al", "N", "N", "N", "N", "N", "N", "Al", "Al", "Al", "Al", "Al", "Al", "N", "N", "N", "N", "N", "N", "Al", "Al", "Al", "Al", "Al", "Al", "N", "N", "N", "N", "N", "N", "Al", "Al", "Al", "Al", "Al", "Al", "N", "N", "N", "N", "N", "N", "Al", "Al", "Al", "Al", "Al", "Al", "N", "N", "N", "N", "N", "N", "Al", "Al", "Al", "Al", "Al", "Al", "N", "N", "N", "N", "N", "N", "Al", "Al", "Al", "Al", "Al", "Al", "N", "N", "N", "N", "N", "N", "Al", "Al", "Al", "Al", "Al", "Al", "N", "N", "N", "N", "N", "N", "Ga", "Ga", "Ga", "Ga", "Ga", "Ga", "V", "V", "Ga", "Ga", "V", "V", "Ga", "Ga", "Ga", "Ga", "Ga", "Ga", "Ga", "V", "V", "Ga", "Ga", "Ga", "Ga", "V", "V", "Ga", "Ga", "Ga", "Ga", "Ga", "Ga", "V", "V"], "cartesian_positions_angstrom": [[-1.485, 8.303, -15.219], [-3.799, 6.933, -15.228], [0.869, 4.205, -14.796], [-1.457, 2.862, -14.734], [-1.514, 5.686, -14.658], [0.811, 7.03, -14.653], [-0.145, 0.51, -13.191], [1.834, 2.443, -13.087], [-0.962, 7.441, -12.718], [-3.347, 6.208, -12.699], [0.402, 5.201, -12.628], [-2.028, 4.029, -12.512], [-4.648, 8.077, -10.358], [1.56, 2.686, -10.385], [-1.519, 8.025, -10.268], [-1.586, 2.768, -10.263], [-3.096, 5.385, -10.204], [0.011, 5.366, -10.163], [3.106, 3.616, -9.767], [-3.087, 8.955, -9.748], [0.025, 3.548, -9.657], [-0.012, 8.999, -9.663], [-1.544, 6.26, -9.591], [1.529, 6.296, -9.562], [3.106, 3.595, -7.818], [1.558, 0.898, -7.812], [0.011, 3.567, -7.757], [-0.007, 8.984, -7.76], [-1.554, 6.274, -7.712], [1.547, 6.283, -7.695], [1.574, 2.683, -7.195], [-0.0, 0.023, -7.2], [3.111, 5.37, -7.169], [-1.558, 8.08, -7.173], [-0.004, 5.36, -7.145], [1.538, 8.084, -7.142], [1.546, 8.078, -5.253], [-1.558, 8.079, -5.271], [3.111, 5.372, -5.269], [-0.001, 5.371, -5.254], [-0.001, 0.011, -5.287], [1.562, 2.687, -5.284], [-0.006, 8.977, -4.681], [1.55, 0.899, -4.684], [1.556, 6.276, -4.681], [-1.552, 6.281, -4.679], [3.106, 3.584, -4.682], [0.005, 3.578, -4.681], [0.0, 8.966, -2.781], [1.553, 0.897, -2.781], [1.553, 6.276, -2.781], [-1.553, 6.276, -2.781], [3.106, 3.586, -2.781], [0.0, 3.586, -2.781], [1.553, 8.069, -2.193], [-1.553, 8.069, -2.193], [3.106, 5.38, -2.193], [0.0, 5.38, -2.193], [0.0, 0.0, -2.193], [1.553, 2.69, -2.193], [1.553, 8.069, -0.294], [-1.553, 8.069, -0.294], [3.106, 5.38, -0.294], [0.0, 5.38, -0.294], [0.0, 0.0, -0.294], [1.553, 2.69, -0.294], [0.0, 8.966, 0.294], [1.553, 0.897, 0.294], [1.553, 6.276, 0.294], [-1.553, 6.276, 0.294], [3.106, 3.586, 0.294], [0.0, 3.586, 0.294], [0.0, 8.966, 2.193], [1.553, 0.897, 2.193], [1.553, 6.276, 2.193], [-1.553, 6.276, 2.193], [3.106, 3.586, 2.193], [0.0, 3.586, 2.193], [1.553, 8.069, 2.781], [-1.553, 8.069, 2.781], [3.106, 5.38, 2.781], [0.0, 5.38, 2.781], [0.0, 0.0, 2.781], [1.553, 2.69, 2.781], [1.554, 8.07, 4.682], [-1.556, 8.073, 4.677], [3.114, 5.374, 4.682], [0.001, 5.373, 4.688], [-0.001, 0.0, 4.676], [1.554, 2.688, 4.685], [-0.006, 8.971, 5.27], [1.547, 0.893, 5.278], [1.561, 6.273, 5.251], [-1.553, 6.286, 5.262], [3.111, 3.577, 5.278], [0.005, 3.576, 5.279], [1.564, 6.257, 7.144], [-1.55, 6.291, 7.161], [-0.011, 8.98, 7.166], [1.55, 0.904, 7.179], [0.006, 3.567, 7.197], [3.113, 3.574, 7.182], [0.0, 5.382, 7.696], [1.542, 8.066, 7.7], [3.103, 5.353, 7.761], [1.577, 2.677, 7.787], [-1.562, 8.092, 7.781], [-4.645, 8.07, 7.822], [1.55, 8.055, 9.561], [0.007, 5.316, 9.582], [-1.579, 8.11, 9.684], [-1.496, 2.682, 9.69], [1.53, 2.731, 9.712], [0.014, 0.011, 9.741], [-1.558, 6.278, 10.072], [1.553, 6.26, 10.122], [-0.001, 3.596, 10.174], [0.02, 8.943, 10.261], [3.118, 3.572, 10.347], [1.542, 0.934, 10.395], [-1.516, 6.14, 11.953], [1.455, 6.341, 12.008], [0.206, 8.585, 12.166], [1.221, 1.425, 12.335], [3.182, 3.407, 12.331], [-0.222, 3.921, 13.833], [-0.215, 6.687, 13.912], [-2.629, 5.297, 13.919], [2.169, 5.171, 13.988], [-2.497, 7.857, 14.408], [-0.136, 1.191, 14.578], [2.096, 2.484, 14.576], [-0.198, 9.254, 14.595], [-1.141, 5.508, 16.051], [1.208, 6.814, 16.058], [0.191, 3.203, 16.41], [2.529, 4.535, 16.405], [-3.146, 8.989, 16.857], [-0.844, 10.38, 16.887], [-1.772, 3.918, 18.118], [0.555, 5.256, 18.118], [-1.82, 6.691, 18.301], [0.512, 8.032, 18.315], [0.513, 2.647, 18.95], [2.839, 3.998, 18.959], [-4.097, 7.949, 19.132], [-1.767, 9.29, 19.129], [-0.821, 4.954, 20.381], [1.517, 6.282, 20.387], [-2.146, 7.251, 20.839], [0.187, 8.589, 20.832], [1.194, 1.489, 21.258], [3.532, 2.82, 21.263], [-2.511, 5.154, 22.513], [-0.16, 6.516, 22.517]]}}], "notes_on_the_results": {"notes": ["the search could add or remove atoms at the chemical potentials given, as if from a reservoir, and the interface energy includes what that gained; had the two crystals been their only source, with pure elements left over, the same cells would give 2.01 J/m², or less if those elements reacted in turn"]}, "run_times": ["structure search with the learned potential PET-MAD, 2 runs (155 to 228 atoms): 878 to 1,160 s each on 16 vCPUs (AMD EPYC, Intel Xeon).", "r²SCAN relaxation in our DFT code, 2 runs (155 to 228 atoms): 459 to 1,130 s each on 16 vCPUs (Intel Xeon).", "r²SCAN single point in our DFT code (228 atoms): 3,415 s on 16 vCPUs (Intel Xeon).", "r²SCAN single point in our DFT code (155 atoms): 218 s on 16 vCPUs (Intel Xeon)."]}